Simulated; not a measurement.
{"material": "Al0.75Sc0.25N with Zn on 4.17% of the cation sites and Si on 4.17% of the cation sites, stress-free", "wanted": "its permittivity, stiffness and piezoelectric constants", "series": ["Wurtzites with 2 Zn on cation sites and 2 Si on cation sites, in a cell of 48 formula units, stress-free: the host changes", "Al0.75Sc0.25N with 2 X on cation sites and 2 Si on cation sites, in a cell of 48 formula units, stress-free: the element X changes", "Al0.75Sc0.25N with 2 Zn on cation sites and 2 X on cation sites, in a cell of 48 formula units, stress-free: the element X changes", "Al0.75Sc0.25N with n Zn on cation sites and n Si on cation sites, in a cell of 48 formula units, stress-free: the number n changes"], "method": "Plane-wave PAW DFT in our DFT code, at 0 K, in a neutral periodic cell of 48 formula units, Al32Sc12Si2Zn2N48, with a smooth cutoff centred at 570 eV (510 in HSE06). Structures were searched with the learned potential PET-MAD, and relaxed on the forces of r²SCAN+rVV10. The cations are in one fixed quasi-random arrangement. The cell's a and c are relaxed, and it keeps its hexagonal shape. Values in r²SCAN, PBEsol, LDA and HSE06 are each relaxed again in that functional, on its own lattice. Gaps are between the last filled and the first empty level on four k-points that include Γ, after a search for lower electronic states. Optical permittivities and Born charges are by perturbation theory, on k-points that our DFT code refines. The ions' harmonic response, the stiffness and the Berry phases are by finite differences on the k-point (¼, ¼, ¼), and in HSE06 on those four points.", "definitions": "Permittivities are relative and at fixed strain, stiffnesses are at fixed field, and piezoelectric constants are the proper ones. All are those of one domain, with no part from moving walls, hopping defects or a change of phase. Axis 3 is c, from a cation to the anion that it bonds along c, and the tensors are averaged about it. d33f = e33/C33 and e31f = e31 − e33·C13/C33 are a clamped film's, kt² = e33²/(e33² + ε₀·ε33·C33), and the sound speed is the longitudinal one at open circuit. The effective polar frequency is that at which one vibration with all the Born charges' strength would give the ions' part of the permittivity. The shifts are means along axis 3, for a field or a strain along it, and linearity is tested only there. Coordinations are Hoppe's effective ones.", "known_errors": ["Mean errors of r²SCAN+rVV10 against measurements at room temperature, with marks that were set beforehand: undoped wurtzites' stiffness, 5% on 15 values (mark 10%); undoped wurtzites' piezoelectric constants, 17% on 6 values (mark 20%); undoped wurtzites' static permittivity, 8% on 5 values (mark 15%); AlScN's stiffness, 5% on 14 values (mark 10%) and 8% on 6 changes with doping (mark 50%); AlScN's piezoelectric constants e, 10% on 11 values (mark 20%) and 22% on 2 changes with doping (mark 50%); AlScN's piezoelectric constants d, 13% on 7 values (mark 30%); d33 in wurtzite alloys other than AlScN, 57% on 4 values (mark 30%), which misses; their gain in d33, 37% on 6 changes with doping (mark 50%); AlN alloys' coupling, 36% on 7 values (mark 30%) and 65% on 2 changes with doping (mark 50%), which misses; AlN alloys' sound speed, 6% on 5 values (mark 7%) and 20% on 3 changes with doping (mark 50%); AlN alloys' static permittivity, 19% on 8 values (mark 20%); wurtzites' optical permittivity, 12% on 11 values (mark 10%) and 37% on 5 changes with doping (mark 50%), which misses.", "For AlN and its alloys alone, the sizes were off by these amounts: static permittivity −35 to +15% (9 values); constants e −13 to +24% (14 values); constants d −22 to +28% (9 values); coupling −4 to +94% (7 values); stiffness −16 to +14% (19 values); optical permittivity −6 to −3% (3 values).", "Most alloys' measured values are films' or resonators', and laboratories differ by up to about half, so that error may not all be the method's. Strained films, GaN's piezoelectric constants and hosts other than AlN, GaN and ZnO weren't checked against measurements.", "Against denser k-meshes, in three alloys, the semilocal permittivities, stiffnesses and e33 moved by 0.2% at most, and the shears' e by under 2%.", "In 8 polar cells VASP, along our DFT code's patterns of shifts, differed on average by 12.6% in the ions' part of ε33, 1.2% in e33 and 0.3% in C33.", "In 12 nitride alloys, the standard deviation between two or three quasi-random arrangements was 0 to 8% in e33, 1 to 12% in d33f and 0 to 5% in ε33."], "phases": {"wurtzite": {"static_permittivity_33": {"r²SCAN+rVV10": 12.22, "r²SCAN": 12.24, "PBEsol": 13.07, "LDA": 12.83, "HSE06": 12.1}, "static_permittivity_11": {"r²SCAN+rVV10": 9.25, "r²SCAN": 9.29, "PBEsol": 9.81, "LDA": 9.61, "HSE06": 9.08}, "optical_permittivity_33": {"r²SCAN+rVV10": 5.09, "r²SCAN": 5.07, "PBEsol": 5.57, "LDA": 5.5, "HSE06": 4.86}, "optical_permittivity_11": {"r²SCAN+rVV10": 4.87, "r²SCAN": 4.85, "PBEsol": 5.29, "LDA": 5.23, "HSE06": 4.66}, "e33_C_per_m2": {"r²SCAN+rVV10": 2.2, "r²SCAN": 2.12, "PBEsol": 2.31, "LDA": 2.44, "HSE06": 2.21}, "e31_C_per_m2": {"r²SCAN+rVV10": -0.7, "r²SCAN": -0.67, "PBEsol": -0.73, "LDA": -0.77, "HSE06": -0.69}, "e15_C_per_m2": {"r²SCAN+rVV10": -0.29, "r²SCAN": -0.27, "PBEsol": -0.3, "LDA": -0.31, "HSE06": -0.28}, "d33_pm_per_V": {"r²SCAN+rVV10": 14.3, "r²SCAN": 13.4, "PBEsol": 17.5, "LDA": 18.4, "HSE06": 14.4}, "d31_pm_per_V": {"r²SCAN+rVV10": -5.3, "r²SCAN": -5.0, "PBEsol": -6.5, "LDA": -6.8, "HSE06": -5.3}, "d15_pm_per_V": {"r²SCAN+rVV10": -2.8, "r²SCAN": -2.6, "PBEsol": -3.1, "LDA": -3.1, "HSE06": -2.7}, "d33f_pm_per_V": {"r²SCAN+rVV10": 8.78, "r²SCAN": 8.39, "PBEsol": 10.18, "LDA": 10.46, "HSE06": 8.87}, "e31f_C_per_m2": {"r²SCAN+rVV10": -1.83, "r²SCAN": -1.73, "PBEsol": -2.02, "LDA": -2.18, "HSE06": -1.83}, "thickness_coupling_kt2_percent": {"r²SCAN+rVV10": 15.1, "r²SCAN": 14.1, "PBEsol": 16.9, "LDA": 18.3, "HSE06": 15.4}, "C33_GPa": {"r²SCAN+rVV10": 250, "r²SCAN": 252, "PBEsol": 227, "LDA": 233, "HSE06": 249}, "C11_GPa": {"r²SCAN+rVV10": 328, "r²SCAN": 326, "PBEsol": 308, "LDA": 324, "HSE06": 329}, "C12_GPa": {"r²SCAN+rVV10": 148, "r²SCAN": 144, "PBEsol": 144, "LDA": 154, "HSE06": 146}, "C13_GPa": {"r²SCAN+rVV10": 129, "r²SCAN": 126, "PBEsol": 127, "LDA": 136, "HSE06": 128}, "C44_GPa": {"r²SCAN+rVV10": 102, "r²SCAN": 102, "PBEsol": 95, "LDA": 99, "HSE06": 104}, "sound_speed_along_c_km_per_s": {"r²SCAN+rVV10": 9.2, "r²SCAN": 9.2, "PBEsol": 8.86, "LDA": 8.94, "HSE06": 9.19}, "gap_eV": {"r²SCAN+rVV10": 3.31, "r²SCAN": 3.34, "PBEsol": 2.9, "LDA": 2.87, "HSE06": 4.27}, "lattice_constants_A": {"r²SCAN+rVV10": [3.217, 5.005], "r²SCAN": [3.221, 5.017], "PBEsol": [3.223, 4.998], "LDA": [3.199, 4.95], "HSE06": [3.22, 5.003]}, "what_explains_them_in_r²SCAN+rVV10": {"c_over_a": 1.555, "mean_u": 0.3903, "least_and_most_buckling_of_a_column_A": [0.34, 0.67], "volume_per_cation_site_A3": 22.43, "density_g_per_cm3": 3.489, "by_element": {"Al": {"coordination": 4.0, "bond_A": 1.898, "bader_charge_e": 2.5, "born_charge_11_33_e": [2.62, 2.75], "shift_against_N_pm_per_MV_per_cm": 0.25, "shift_against_N_pm_per_percent_of_strain": 0.97}, "Si": {"coordination": 4.0, "bond_A": 1.779, "bader_charge_e": 3.14, "born_charge_11_33_e": [3.22, 3.35], "shift_against_N_pm_per_MV_per_cm": 0.2, "shift_against_N_pm_per_percent_of_strain": 0.66}, "Sc": {"coordination": 4.0, "bond_A": 2.073, "bader_charge_e": 1.89, "born_charge_11_33_e": [3.0, 3.26], "shift_against_N_pm_per_MV_per_cm": 0.45, "shift_against_N_pm_per_percent_of_strain": 2.34}, "Zn": {"coordination": 3.9, "bond_A": 2.039, "bader_charge_e": 1.08, "born_charge_11_33_e": [1.79, 1.91], "shift_against_N_pm_per_MV_per_cm": 0.3, "shift_against_N_pm_per_percent_of_strain": 1.0}, "N": {"coordination": 3.7, "bond_A": 1.922, "bader_charge_e": -2.31, "born_charge_11_33_e": [-2.7, -2.86]}}, "largest_shear_stress_that_the_held_shape_leaves_GPa": 0.9, "effective_polar_frequency_11_33_per_cm": [618, 513], "ions'_part_of_the_permittivity_33": {"linear": 7.14, "between fields of ±1 MV/cm": 7.13}, "with_the_ions_clamped": {"e33_C_per_m2": -0.53, "C33_GPa": 394}, "ions'_part_of_e33_C_per_m2": {"linear": 2.73, "between strains of ±0.5%": 2.73}}}}, "changes": {"from": "AlN with Sc on 25% of the cation sites, stress-free", "the wurtzite phase's static permittivity along c": {"r²SCAN+rVV10": 0.25, "r²SCAN": 0.26, "PBEsol": 0.27, "LDA": 0.25, "HSE06": 0.24, "methods_agree_on_the_sign": "yes"}, "the wurtzite phase's e33, in C/m²": {"r²SCAN+rVV10": -0.05, "r²SCAN": -0.05, "PBEsol": -0.05, "LDA": -0.05, "HSE06": -0.06, "methods_agree_on_the_sign": "yes"}, "the wurtzite phase's d33 with its plane clamped, in pm/V": {"r²SCAN+rVV10": -0.28, "r²SCAN": -0.27, "PBEsol": -0.37, "LDA": -0.38, "HSE06": -0.33, "methods_agree_on_the_sign": "yes"}, "the wurtzite phase's thickness coupling kt², in %": {"r²SCAN+rVV10": -1.0, "r²SCAN": -0.9, "PBEsol": -1.1, "LDA": -1.2, "HSE06": -1.2, "methods_agree_on_the_sign": "yes"}, "the wurtzite phase's C33, in GPa": {"r²SCAN+rVV10": 2, "r²SCAN": 1, "PBEsol": 3, "LDA": 3, "HSE06": 3, "methods_agree_on_the_sign": "too close to tell"}}, "r²SCAN+rVV10_structure_of_the_wurtzite_phase": {"cell_A": [[9.652, 0.0, 0.0], [0.0, 11.145, 0.0], [0.0, 0.0, 10.009]], "fractional_positions": {"Al": "0.9997 0.0035 0.0017; 0.1618 0.2493 0.0018; 0.9987 0.1643 0.2508; 0.1602 0.4107 0.2465; 0.9938 0.0019 0.5021; 0.1533 0.2549 0.5002; 0.9947 0.1703 0.7543; 0.9976 0.4980 0.9931; 0.1568 0.9201 0.2587; 0.9946 0.4976 0.5024; 0.1556 0.7524 0.5063; 0.9904 0.6662 0.7462; 0.1595 0.9207 0.7484; 0.3301 0.1734 0.2633; 0.5024 0.4102 0.2603; 0.5091 0.2491 0.5001; 0.3315 0.4959 0.0059; 0.5023 0.7493 0.9975; 0.5080 0.9207 0.2589; 0.5113 0.7496 0.5053; 0.5054 0.9121 0.7458; 0.8377 0.2466 0.9989; 0.6700 0.1626 0.2580; 0.6755 0.9977 0.5040; 0.8345 0.2512 0.5019; 0.6746 0.1653 0.7484; 0.8363 0.7501 0.9989; 0.8378 0.9192 0.2532; 0.6798 0.5022 0.5024; 0.8353 0.7504 0.5027; 0.6798 0.6713 0.7570; 0.8408 0.9167 0.7492", "Si": "0.1564 0.4131 0.7546; 0.8389 0.4140 0.7555", "Sc": "0.1527 0.7507 0.9940; 0.3306 0.9986 0.0093; 0.5038 0.2546 0.0031; 0.3331 0.9948 0.4830; 0.3296 0.1650 0.7368; 0.5047 0.4198 0.7383; 0.3311 0.6725 0.2432; 0.3237 0.4968 0.4844; 0.3303 0.6685 0.7438; 0.6734 0.9942 0.9941; 0.8361 0.4146 0.2436; 0.6711 0.6702 0.2404", "Zn": "0.0005 0.6662 0.2542; 0.6654 0.5026 0.9972", "N": "0.0001 0.0042 0.1932; 0.1639 0.2463 0.1933; 0.9961 0.1657 0.4433; 0.1432 0.4105 0.4342; 0.9984 0.0096 0.6912; 0.1450 0.2658 0.6926; 0.0004 0.1674 0.9428; 0.1633 0.4145 0.9325; 0.0134 0.4964 0.1764; 0.1636 0.7663 0.1953; 0.9978 0.6610 0.4622; 0.1454 0.9119 0.4462; 0.9985 0.4882 0.7006; 0.1483 0.7566 0.7002; 0.9811 0.6540 0.9313; 0.1555 0.9273 0.9352; 0.3326 0.0048 0.2300; 0.5014 0.2450 0.2158; 0.3283 0.1854 0.4581; 0.5165 0.4150 0.4574; 0.3337 0.9835 0.6932; 0.5157 0.2423 0.6896; 0.3228 0.1730 0.9439; 0.4879 0.4239 0.9375; 0.3322 0.4817 0.2032; 0.4998 0.7685 0.1851; 0.3326 0.6825 0.4621; 0.5210 0.9100 0.4468; 0.3009 0.4864 0.6922; 0.5182 0.7478 0.6932; 0.3387 0.6590 0.9573; 0.4970 0.9070 0.9325; 0.6694 0.0019 0.2036; 0.8329 0.2356 0.1882; 0.6732 0.1638 0.4495; 0.8354 0.4139 0.4520; 0.6739 0.9997 0.6972; 0.8350 0.2608 0.6951; 0.6807 0.1707 0.9341; 0.8438 0.4068 0.9305; 0.6536 0.4915 0.1975; 0.8413 0.7646 0.1849; 0.6721 0.6648 0.4516; 0.8359 0.9158 0.4452; 0.7010 0.5037 0.6968; 0.8352 0.7546 0.6919; 0.6694 0.6779 0.9448; 0.8524 0.9106 0.9362"}}, "run_times": ["one phase's search with PET-MAD, and its r²SCAN+rVV10 relaxations in our DFT code, 2 runs (96 atoms): 100 to 444 s each on 8 vCPUs (AMD EPYC, Intel Xeon).", "r²SCAN+rVV10 relaxations and responses to fields and strains, for 1 phase, in our DFT code (96 atoms): 576 s on 16 vCPUs (AMD EPYC).", "the phases relaxed again in r²SCAN, in our DFT code, with steps from PET-MAD (96 atoms): 67 s on 8 vCPUs (Intel Xeon).", "r²SCAN relaxations and responses to fields and strains, for 1 phase, in our DFT code (96 atoms): 358 s on 16 vCPUs (AMD EPYC).", "the phases relaxed again in PBEsol, in our DFT code, with steps from PET-MAD (96 atoms): 99 s on 8 vCPUs (Intel Xeon).", "PBEsol relaxations and responses to fields and strains, for 1 phase, in our DFT code (96 atoms): 522 s on 16 vCPUs (AMD EPYC 9755).", "the phases relaxed again in LDA, in our DFT code, with steps from PET-MAD (96 atoms): 53 s on 8 vCPUs (AMD EPYC).", "LDA relaxations and responses to fields and strains, for 1 phase, in our DFT code (96 atoms): 248 s on 16 vCPUs (AMD EPYC).", "HSE06 relaxations and responses to fields and strains, for 1 phase, in our DFT code (96 atoms): 134 s on one H100."]}